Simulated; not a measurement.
{"series": "on α-cristobalite SiO₂(101) with 4.9 single silanols per nm²: first SiMe₃(NMe₂) binds at O–H and loses NMe₂ as HNMe₂; and in this step a precursor of Si displaces the grafted silyl group, which leaves with Cl", "what_changes": "the rest of the precursor", "about": "These values are gathered from the members' own records, and the series may have further members that aren't given here. A pair of members is compared in the methods that have both. The methods disagree on it if two put it in opposite orders, each by more than any stated margin, and it's otherwise too close to tell if one is within that margin. Signs are counted likewise. A percentage is null where the mean size is within the margin. Agreement between methods doesn't show that they're right.", "quantities": [{"quantity": "the barrier from the lowest earlier minimum on the surface to the saddle, in eV", "methods_and_checks": [{"for": ["SiCl₄", "SiH₂Cl₂"], "about": "Plane-wave PAW DFT on slabs in the DFT code, with no zero-point terms. A learned potential proposed the structures, r²SCAN+rVV10 converged them, and any other method is a single point on those. This sort of step hasn't been checked against measurements. Where 17 of our saddles' energies from the gas were set against experiments, mostly for small molecules on silicon and metals, r²SCAN+rVV10 was off by 0.38 eV on average (70% of their mean size), and too low in 16. On the same structures the error was 0.30 eV (55%) in rev-vdW-DF2, 0.28 eV (51%) in RPBE. RPBE has no dispersion term, so can put a state that dispersion binds, as it does a large adsorbed molecule, far too high. The methods' agreement is therefore also counted without it. A value “on a cluster” is a hybrid's on the slab, corrected to the named method on a cluster that is cut from it, and so isn't independent of that hybrid's."}, {"for": ["Si₂Cl₆"], "about": "Plane-wave PAW DFT on slabs in the DFT code, with no zero-point terms. A learned potential proposed the structures, r²SCAN+rVV10 converged them, and any other method is a single point on those. This sort of step hasn't been checked against measurements. Where 17 of our saddles' energies from the gas were set against experiments, mostly for small molecules on silicon and metals, r²SCAN+rVV10 was off by 0.38 eV on average (70% of their mean size), and too low in 16. On the same structures the error was 0.30 eV (55%) in rev-vdW-DF2, 0.28 eV (51%) in RPBE. RPBE has no dispersion term, so can put a state that dispersion binds, as it does a large adsorbed molecule, far too high. The methods' agreement is therefore also counted without it."}], "members": [{"member": "SiCl₄", "r²SCAN+rVV10": 2.81, "CCSD(T) on a cluster": 2.96, "HSE06-D3(BJ)": 2.93, "rev-vdW-DF2": 2.78, "RPBE": 3.82, "ωB97M-V": 2.74}, {"member": "SiH₂Cl₂", "note": "Its own record lists a doubt.", "r²SCAN+rVV10": 2.19, "CCSD(T) on a cluster": 2.43, "HSE06-D3(BJ)": 2.27, "rev-vdW-DF2": 2.14, "RPBE": 2.73, "ωB97M-V": 2.22}, {"member": "Si₂Cl₆", "r²SCAN+rVV10": 2.89, "HSE06-D3(BJ)": 3.01, "rev-vdW-DF2": 2.83, "RPBE": 3.64, "ωB97M-V": 2.83}], "agreement": {"margin": 0.03, "all methods but CCSD(T) on a cluster and RPBE": {"on_each_member's_sign": {"agree": 3, "disagree": 0}, "on_each_pair's_order": {"agree": 3, "disagree": 0}}, "all methods": {"on_each_member's_sign": {"agree": 3, "disagree": 0}, "on_each_pair's_order": {"agree": 2, "disagree": 1}}, "HSE06-D3(BJ) against r²SCAN+rVV10": {"on_each_member's_sign": {"agree": 3, "disagree": 0}, "on_each_pair's_order": {"agree": 3, "disagree": 0}, "mean_difference": 0.107, "mean_absolute_difference_as_percent_of_the_mean_size": 4.1, "mean_absolute_difference_in_changes_between_members_as_percent_of_their_mean_size": 5.7}, "rev-vdW-DF2 against r²SCAN+rVV10": {"on_each_member's_sign": {"agree": 3, "disagree": 0}, "on_each_pair's_order": {"agree": 3, "disagree": 0}, "mean_difference": -0.0467, "mean_absolute_difference_as_percent_of_the_mean_size": 1.8, "mean_absolute_difference_in_changes_between_members_as_percent_of_their_mean_size": 4.3}, "ωB97M-V against r²SCAN+rVV10": {"on_each_member's_sign": {"agree": 3, "disagree": 0}, "on_each_pair's_order": {"agree": 3, "disagree": 0}, "mean_difference": -0.0333, "mean_absolute_difference_as_percent_of_the_mean_size": 2.0, "mean_absolute_difference_in_changes_between_members_as_percent_of_their_mean_size": 14.3}, "RPBE against r²SCAN+rVV10": {"on_each_member's_sign": {"agree": 3, "disagree": 0}, "on_each_pair's_order": {"agree": 2, "disagree": 1}, "mean_difference": 0.767, "mean_absolute_difference_as_percent_of_the_mean_size": 29.2, "mean_absolute_difference_in_changes_between_members_as_percent_of_their_mean_size": 67.1}, "CCSD(T) on a cluster against r²SCAN+rVV10": {"on_each_member's_sign": {"agree": 2, "disagree": 0}, "on_each_pair's_order": {"agree": 1, "disagree": 0}, "mean_difference": 0.195, "mean_absolute_difference_as_percent_of_the_mean_size": 7.8, "mean_absolute_difference_in_changes_between_members_as_percent_of_their_mean_size": 14.5}}}, {"quantity": "the largest rise on the whole way from the reactants to the products, any desorption included, in eV", "methods_and_checks": [{"for": ["SiCl₄", "SiH₂Cl₂"], "about": "Plane-wave PAW DFT on slabs in the DFT code, with no zero-point terms. A learned potential proposed the structures, r²SCAN+rVV10 converged them, and any other method is a single point on those. This sort of step hasn't been checked against measurements. Where 17 of our saddles' energies from the gas were set against experiments, mostly for small molecules on silicon and metals, r²SCAN+rVV10 was off by 0.38 eV on average (70% of their mean size), and too low in 16. On the same structures the error was 0.30 eV (55%) in rev-vdW-DF2, 0.28 eV (51%) in RPBE. RPBE has no dispersion term, so can put a state that dispersion binds, as it does a large adsorbed molecule, far too high. The methods' agreement is therefore also counted without it. A value “on a cluster” is a hybrid's on the slab, corrected to the named method on a cluster that is cut from it, and so isn't independent of that hybrid's."}, {"for": ["Si₂Cl₆"], "about": "Plane-wave PAW DFT on slabs in the DFT code, with no zero-point terms. A learned potential proposed the structures, r²SCAN+rVV10 converged them, and any other method is a single point on those. This sort of step hasn't been checked against measurements. Where 17 of our saddles' energies from the gas were set against experiments, mostly for small molecules on silicon and metals, r²SCAN+rVV10 was off by 0.38 eV on average (70% of their mean size), and too low in 16. On the same structures the error was 0.30 eV (55%) in rev-vdW-DF2, 0.28 eV (51%) in RPBE. RPBE has no dispersion term, so can put a state that dispersion binds, as it does a large adsorbed molecule, far too high. The methods' agreement is therefore also counted without it."}], "members": [{"member": "SiCl₄", "r²SCAN+rVV10": 2.81, "CCSD(T) on a cluster": 2.96, "HSE06-D3(BJ)": 2.93, "rev-vdW-DF2": 2.78, "RPBE": 4.13, "ωB97M-V": 2.74}, {"member": "SiH₂Cl₂", "note": "Its own record lists a doubt.", "r²SCAN+rVV10": 2.19, "CCSD(T) on a cluster": 2.43, "HSE06-D3(BJ)": 2.27, "rev-vdW-DF2": 2.14, "RPBE": 2.95, "ωB97M-V": 2.22}, {"member": "Si₂Cl₆", "r²SCAN+rVV10": 2.89, "HSE06-D3(BJ)": 3.01, "rev-vdW-DF2": 2.83, "RPBE": 4.15, "ωB97M-V": 2.83}], "agreement": {"margin": 0.03, "all methods but CCSD(T) on a cluster and RPBE": {"on_each_member's_sign": {"agree": 3, "disagree": 0}, "on_each_pair's_order": {"agree": 3, "disagree": 0}}, "all methods": {"on_each_member's_sign": {"agree": 3, "disagree": 0}, "on_each_pair's_order": {"agree": 2, "disagree": 0, "too_close_to_tell": 1}}, "HSE06-D3(BJ) against r²SCAN+rVV10": {"on_each_member's_sign": {"agree": 3, "disagree": 0}, "on_each_pair's_order": {"agree": 3, "disagree": 0}, "mean_difference": 0.107, "mean_absolute_difference_as_percent_of_the_mean_size": 4.1, "mean_absolute_difference_in_changes_between_members_as_percent_of_their_mean_size": 5.7}, "rev-vdW-DF2 against r²SCAN+rVV10": {"on_each_member's_sign": {"agree": 3, "disagree": 0}, "on_each_pair's_order": {"agree": 3, "disagree": 0}, "mean_difference": -0.0467, "mean_absolute_difference_as_percent_of_the_mean_size": 1.8, "mean_absolute_difference_in_changes_between_members_as_percent_of_their_mean_size": 4.3}, "ωB97M-V against r²SCAN+rVV10": {"on_each_member's_sign": {"agree": 3, "disagree": 0}, "on_each_pair's_order": {"agree": 3, "disagree": 0}, "mean_difference": -0.0333, "mean_absolute_difference_as_percent_of_the_mean_size": 2.0, "mean_absolute_difference_in_changes_between_members_as_percent_of_their_mean_size": 14.3}, "RPBE against r²SCAN+rVV10": {"on_each_member's_sign": {"agree": 3, "disagree": 0}, "on_each_pair's_order": {"agree": 2, "disagree": 0, "too_close_to_tell": 1}, "mean_difference": 1.11, "mean_absolute_difference_as_percent_of_the_mean_size": 42.3, "mean_absolute_difference_in_changes_between_members_as_percent_of_their_mean_size": 80.0}, "CCSD(T) on a cluster against r²SCAN+rVV10": {"on_each_member's_sign": {"agree": 2, "disagree": 0}, "on_each_pair's_order": {"agree": 1, "disagree": 0}, "mean_difference": 0.195, "mean_absolute_difference_as_percent_of_the_mean_size": 7.8, "mean_absolute_difference_in_changes_between_members_as_percent_of_their_mean_size": 14.5}}}, {"quantity": "the saddle's energy from the gas, in eV", "methods_and_checks": [{"for": ["SiCl₄", "SiH₂Cl₂"], "about": "Plane-wave PAW DFT on slabs in the DFT code, with no zero-point terms. A learned potential proposed the structures, r²SCAN+rVV10 converged them, and any other method is a single point on those. This sort of step hasn't been checked against measurements. Where 17 of our saddles' energies from the gas were set against experiments, mostly for small molecules on silicon and metals, r²SCAN+rVV10 was off by 0.38 eV on average (70% of their mean size), and too low in 16. On the same structures the error was 0.30 eV (55%) in rev-vdW-DF2, 0.28 eV (51%) in RPBE. RPBE has no dispersion term, so can put a state that dispersion binds, as it does a large adsorbed molecule, far too high. The methods' agreement is therefore also counted without it. A value “on a cluster” is a hybrid's on the slab, corrected to the named method on a cluster that is cut from it, and so isn't independent of that hybrid's."}, {"for": ["Si₂Cl₆"], "about": "Plane-wave PAW DFT on slabs in the DFT code, with no zero-point terms. A learned potential proposed the structures, r²SCAN+rVV10 converged them, and any other method is a single point on those. This sort of step hasn't been checked against measurements. Where 17 of our saddles' energies from the gas were set against experiments, mostly for small molecules on silicon and metals, r²SCAN+rVV10 was off by 0.38 eV on average (70% of their mean size), and too low in 16. On the same structures the error was 0.30 eV (55%) in rev-vdW-DF2, 0.28 eV (51%) in RPBE. RPBE has no dispersion term, so can put a state that dispersion binds, as it does a large adsorbed molecule, far too high. The methods' agreement is therefore also counted without it."}], "members": [{"member": "SiCl₄", "r²SCAN+rVV10": 2.35, "CCSD(T) on a cluster": 2.47, "HSE06-D3(BJ)": 2.4, "rev-vdW-DF2": 2.4, "RPBE": 4.13, "ωB97M-V": 2.25}, {"member": "SiH₂Cl₂", "note": "Its own record lists a doubt.", "r²SCAN+rVV10": 1.76, "CCSD(T) on a cluster": 1.97, "HSE06-D3(BJ)": 1.75, "rev-vdW-DF2": 1.74, "RPBE": 2.95, "ωB97M-V": 1.75}, {"member": "Si₂Cl₆", "r²SCAN+rVV10": 2.25, "HSE06-D3(BJ)": 2.25, "rev-vdW-DF2": 2.28, "RPBE": 4.15, "ωB97M-V": 2.13}], "agreement": {"margin": 0.03, "all methods but CCSD(T) on a cluster and RPBE": {"on_each_member's_sign": {"agree": 3, "disagree": 0}, "on_each_pair's_order": {"agree": 3, "disagree": 0}}, "all methods": {"on_each_member's_sign": {"agree": 3, "disagree": 0}, "on_each_pair's_order": {"agree": 2, "disagree": 0, "too_close_to_tell": 1}}, "HSE06-D3(BJ) against r²SCAN+rVV10": {"on_each_member's_sign": {"agree": 3, "disagree": 0}, "on_each_pair's_order": {"agree": 3, "disagree": 0}, "mean_difference": 0.0133, "mean_absolute_difference_as_percent_of_the_mean_size": 0.9, "mean_absolute_difference_in_changes_between_members_as_percent_of_their_mean_size": 10.2}, "rev-vdW-DF2 against r²SCAN+rVV10": {"on_each_member's_sign": {"agree": 3, "disagree": 0}, "on_each_pair's_order": {"agree": 3, "disagree": 0}, "mean_difference": 0.02, "mean_absolute_difference_as_percent_of_the_mean_size": 1.6, "mean_absolute_difference_in_changes_between_members_as_percent_of_their_mean_size": 11.9}, "ωB97M-V against r²SCAN+rVV10": {"on_each_member's_sign": {"agree": 3, "disagree": 0}, "on_each_pair's_order": {"agree": 3, "disagree": 0}, "mean_difference": -0.0767, "mean_absolute_difference_as_percent_of_the_mean_size": 3.6, "mean_absolute_difference_in_changes_between_members_as_percent_of_their_mean_size": 18.6}, "RPBE against r²SCAN+rVV10": {"on_each_member's_sign": {"agree": 3, "disagree": 0}, "on_each_pair's_order": {"agree": 2, "disagree": 0, "too_close_to_tell": 1}, "mean_difference": 1.62, "mean_absolute_difference_as_percent_of_the_mean_size": 76.6, "mean_absolute_difference_in_changes_between_members_as_percent_of_their_mean_size": 120.3}, "CCSD(T) on a cluster against r²SCAN+rVV10": {"on_each_member's_sign": {"agree": 2, "disagree": 0}, "on_each_pair's_order": {"agree": 1, "disagree": 0}, "mean_difference": 0.165, "mean_absolute_difference_as_percent_of_the_mean_size": 8.0, "mean_absolute_difference_in_changes_between_members_as_percent_of_their_mean_size": 15.3}}}, {"quantity": "the adsorption energy, in eV", "methods_and_checks": [{"for": ["SiCl₄", "SiH₂Cl₂"], "about": "Plane-wave PAW DFT on slabs in the DFT code, with no zero-point terms. A learned potential proposed the structures, r²SCAN+rVV10 converged them, and any other method is a single point on those. This sort of step hasn't been checked against measurements. Where 17 of our saddles' energies from the gas were set against experiments, mostly for small molecules on silicon and metals, r²SCAN+rVV10 was off by 0.38 eV on average (70% of their mean size), and too low in 16. On the same structures the error was 0.30 eV (55%) in rev-vdW-DF2, 0.28 eV (51%) in RPBE. RPBE has no dispersion term, so can put a state that dispersion binds, as it does a large adsorbed molecule, far too high. The methods' agreement is therefore also counted without it. A value “on a cluster” is a hybrid's on the slab, corrected to the named method on a cluster that is cut from it, and so isn't independent of that hybrid's."}, {"for": ["Si₂Cl₆"], "about": "Plane-wave PAW DFT on slabs in the DFT code, with no zero-point terms. A learned potential proposed the structures, r²SCAN+rVV10 converged them, and any other method is a single point on those. This sort of step hasn't been checked against measurements. Where 17 of our saddles' energies from the gas were set against experiments, mostly for small molecules on silicon and metals, r²SCAN+rVV10 was off by 0.38 eV on average (70% of their mean size), and too low in 16. On the same structures the error was 0.30 eV (55%) in rev-vdW-DF2, 0.28 eV (51%) in RPBE. RPBE has no dispersion term, so can put a state that dispersion binds, as it does a large adsorbed molecule, far too high. The methods' agreement is therefore also counted without it."}], "members": [{"member": "SiCl₄", "r²SCAN+rVV10": -0.46, "CCSD(T) on a cluster": -0.49, "HSE06-D3(BJ)": -0.53, "rev-vdW-DF2": -0.38, "RPBE": 0.31, "ωB97M-V": -0.48}, {"member": "SiH₂Cl₂", "note": "Its own record lists a doubt.", "r²SCAN+rVV10": -0.43, "CCSD(T) on a cluster": -0.47, "HSE06-D3(BJ)": -0.53, "rev-vdW-DF2": -0.39, "RPBE": 0.23, "ωB97M-V": -0.47}, {"member": "Si₂Cl₆", "r²SCAN+rVV10": -0.64, "HSE06-D3(BJ)": -0.76, "rev-vdW-DF2": -0.55, "RPBE": 0.51, "ωB97M-V": -0.71}], "agreement": {"margin": 0.03, "all methods but CCSD(T) on a cluster and RPBE": {"on_each_member's_sign": {"agree": 3, "disagree": 0}, "on_each_pair's_order": {"agree": 2, "disagree": 0, "too_close_to_tell": 1}}, "all methods": {"on_each_member's_sign": {"agree": 0, "disagree": 3}, "on_each_pair's_order": {"agree": 0, "disagree": 2, "too_close_to_tell": 1}}, "HSE06-D3(BJ) against r²SCAN+rVV10": {"on_each_member's_sign": {"agree": 3, "disagree": 0}, "on_each_pair's_order": {"agree": 2, "disagree": 0, "too_close_to_tell": 1}, "mean_difference": -0.0967, "mean_absolute_difference_as_percent_of_the_mean_size": 19.0, "mean_absolute_difference_in_changes_between_members_as_percent_of_their_mean_size": 23.8}, "rev-vdW-DF2 against r²SCAN+rVV10": {"on_each_member's_sign": {"agree": 3, "disagree": 0}, "on_each_pair's_order": {"agree": 2, "disagree": 0, "too_close_to_tell": 1}, "mean_difference": 0.07, "mean_absolute_difference_as_percent_of_the_mean_size": 13.7, "mean_absolute_difference_in_changes_between_members_as_percent_of_their_mean_size": 23.8}, "ωB97M-V against r²SCAN+rVV10": {"on_each_member's_sign": {"agree": 3, "disagree": 0}, "on_each_pair's_order": {"agree": 2, "disagree": 0, "too_close_to_tell": 1}, "mean_difference": -0.0433, "mean_absolute_difference_as_percent_of_the_mean_size": 8.5, "mean_absolute_difference_in_changes_between_members_as_percent_of_their_mean_size": 23.8}, "RPBE against r²SCAN+rVV10": {"on_each_member's_sign": {"agree": 0, "disagree": 3}, "on_each_pair's_order": {"agree": 0, "disagree": 2, "too_close_to_tell": 1}, "mean_difference": 0.86, "mean_absolute_difference_as_percent_of_the_mean_size": 168.6, "mean_absolute_difference_in_changes_between_members_as_percent_of_their_mean_size": 233.3}, "CCSD(T) on a cluster against r²SCAN+rVV10": {"on_each_member's_sign": {"agree": 2, "disagree": 0}, "on_each_pair's_order": {"agree": 0, "disagree": 0, "too_close_to_tell": 1}, "mean_difference": -0.035, "mean_absolute_difference_as_percent_of_the_mean_size": 7.9, "mean_absolute_difference_in_changes_between_members_as_percent_of_their_mean_size": 33.3}}}, {"quantity": "the reaction energy, in eV", "methods_and_checks": [{"for": ["SiCl₄", "SiH₂Cl₂"], "about": "Plane-wave PAW DFT on slabs in the DFT code, with no zero-point terms. A learned potential proposed the structures, r²SCAN+rVV10 converged them, and any other method is a single point on those. This sort of step hasn't been checked against measurements. Where 17 of our saddles' energies from the gas were set against experiments, mostly for small molecules on silicon and metals, r²SCAN+rVV10 was off by 0.38 eV on average (70% of their mean size), and too low in 16. On the same structures the error was 0.30 eV (55%) in rev-vdW-DF2, 0.28 eV (51%) in RPBE. RPBE has no dispersion term, so can put a state that dispersion binds, as it does a large adsorbed molecule, far too high. The methods' agreement is therefore also counted without it. A value “on a cluster” is a hybrid's on the slab, corrected to the named method on a cluster that is cut from it, and so isn't independent of that hybrid's."}, {"for": ["Si₂Cl₆"], "about": "Plane-wave PAW DFT on slabs in the DFT code, with no zero-point terms. A learned potential proposed the structures, r²SCAN+rVV10 converged them, and any other method is a single point on those. This sort of step hasn't been checked against measurements. Where 17 of our saddles' energies from the gas were set against experiments, mostly for small molecules on silicon and metals, r²SCAN+rVV10 was off by 0.38 eV on average (70% of their mean size), and too low in 16. On the same structures the error was 0.30 eV (55%) in rev-vdW-DF2, 0.28 eV (51%) in RPBE. RPBE has no dispersion term, so can put a state that dispersion binds, as it does a large adsorbed molecule, far too high. The methods' agreement is therefore also counted without it."}], "members": [{"member": "SiCl₄", "r²SCAN+rVV10": -0.18, "CCSD(T) on a cluster": -0.18, "HSE06-D3(BJ)": -0.21, "rev-vdW-DF2": -0.13, "RPBE": -0.21, "ωB97M-V": -0.17}, {"member": "SiH₂Cl₂", "note": "Its own record lists a doubt.", "r²SCAN+rVV10": -0.01, "HSE06-D3(BJ)": 0.0, "rev-vdW-DF2": 0.01, "RPBE": -0.18, "ωB97M-V": 0.0}, {"member": "Si₂Cl₆", "r²SCAN+rVV10": -0.33, "HSE06-D3(BJ)": -0.39, "rev-vdW-DF2": -0.26, "RPBE": 0.01, "ωB97M-V": -0.34}], "agreement": {"margin": 0.03, "all methods but CCSD(T) on a cluster and RPBE": {"on_each_member's_sign": {"agree": 2, "disagree": 0, "too_close_to_tell": 1}, "on_each_pair's_order": {"agree": 3, "disagree": 0}}, "all methods": {"on_each_member's_sign": {"agree": 1, "disagree": 0, "too_close_to_tell": 2}, "on_each_pair's_order": {"agree": 0, "disagree": 2, "too_close_to_tell": 1}}, "HSE06-D3(BJ) against r²SCAN+rVV10": {"on_each_member's_sign": {"agree": 2, "disagree": 0, "too_close_to_tell": 1}, "on_each_pair's_order": {"agree": 3, "disagree": 0}, "mean_difference": -0.0267, "mean_absolute_difference_as_percent_of_the_mean_size": 19.2, "mean_absolute_difference_in_changes_between_members_as_percent_of_their_mean_size": 21.9}, "rev-vdW-DF2 against r²SCAN+rVV10": {"on_each_member's_sign": {"agree": 2, "disagree": 0, "too_close_to_tell": 1}, "on_each_pair's_order": {"agree": 3, "disagree": 0}, "mean_difference": 0.0467, "mean_absolute_difference_as_percent_of_the_mean_size": 26.9, "mean_absolute_difference_in_changes_between_members_as_percent_of_their_mean_size": 15.6}, "ωB97M-V against r²SCAN+rVV10": {"on_each_member's_sign": {"agree": 2, "disagree": 0, "too_close_to_tell": 1}, "on_each_pair's_order": {"agree": 3, "disagree": 0}, "mean_difference": 0.00333, "mean_absolute_difference_as_percent_of_the_mean_size": 5.8, "mean_absolute_difference_in_changes_between_members_as_percent_of_their_mean_size": 6.3}, "RPBE against r²SCAN+rVV10": {"on_each_member's_sign": {"agree": 1, "disagree": 0, "too_close_to_tell": 2}, "on_each_pair's_order": {"agree": 0, "disagree": 2, "too_close_to_tell": 1}, "mean_difference": 0.0467, "mean_absolute_difference_as_percent_of_the_mean_size": 103.8, "mean_absolute_difference_in_changes_between_members_as_percent_of_their_mean_size": 159.4}}}]}